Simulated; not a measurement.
{"series": "Knocking atoms off TiN(111), with a full layer of F in the places of the next N, along the normal", "what_changes": "the kicked atoms", "about": "These values are gathered from the members' own records, and the series may have further members that aren't given here. A pair of members is compared in the methods that have both. The methods disagree on it if two put it in opposite orders, each by more than any stated margin, and it's otherwise too close to tell if one is within that margin. Signs are counted likewise. A percentage is null where the mean size is within the margin. Agreement between methods doesn't show that they're right.", "quantities": [{"quantity": "the least kick that takes it off, in eV", "methods_and_checks": ["Molecular dynamics in r²SCAN in VASP, on few k-points, with each threshold found to within 3%. Where surfaces are compared, each has one site, chosen for its few bonds to the host, and beside a foreign atom if any is. It needn't be the easiest site. A group's atoms all get the same velocity, and the threshold for a recoil of just one of them could be quite different. A sample was searched again in other functionals. Three thresholds in r²SCAN were checked against electron-beam damage. A threshold's largest part is the energy to free an atom, which was checked by 24 elements' cohesive energies, without zero-point or spin–orbit terms. In r²SCAN those are a mean of 0.36 eV (6%) off, and the differences between elements 0.51 eV (25%), of which 94% have the right sign. The three thresholds meet the marks that were set beforehand, and those differences miss theirs, of 20%. Neither check has a surface of this sort, so it's unchecked."], "members": [{"member": "F from atom 84, with 3 bonds to Ti", "r²SCAN": 6.92}, {"member": "N from atom 60, with 6 bonds to Ti", "note": "It probably has to squeeze past another atom.", "r²SCAN": 17.1}, {"member": "Ti from atom 72, with 6 bonds to F and N", "note": "The search was stopped unfinished, for want of computing time. A kick of 8.702 eV took the Ti off, as Ti. The threshold may be much lower. It probably has to squeeze past another atom. Its own record lists doubts."}, {"member": "TiF from atom 72, with 7 bonds to F, N and Ti", "note": "The search was stopped unfinished, for want of computing time. A kick of 8.699 eV took the Ti off, as TiF. The threshold may be much lower. It probably has to squeeze past another atom."}]}, {"quantity": "the frozen removal energy, in eV", "methods_and_checks": ["In VASP, on few k-points. The energy to take the kicked atoms far away with every atom frozen, theirs and the slab's, as single points on the r²SCAN structure. The slab and the free atoms are each neutral, and each the lowest that a few starting spins led to. The other methods start from r²SCAN's electronic states, and only rVV10 has long-range dispersion. Nothing relaxes, so it's more than a desorption energy. It can't be measured."], "members": [{"member": "F from atom 84, with 3 bonds to Ti", "r²SCAN": 6.42, "r²SCAN+rVV10": 6.52, "PBEsol": 6.65, "RPBE": 5.9}, {"member": "N from atom 60, with 6 bonds to Ti", "r²SCAN": 8.38, "r²SCAN+rVV10": 8.55, "PBEsol": 9.12, "RPBE": 7.76}, {"member": "Ti from atom 72, with 6 bonds to F and N", "note": "Its own record lists doubts.", "r²SCAN": 6.79, "r²SCAN+rVV10": 7.11, "PBEsol": 8.34, "RPBE": 6.21}, {"member": "TiF from atom 72, with 7 bonds to F, N and Ti", "r²SCAN": 7.41, "r²SCAN+rVV10": 7.85, "PBEsol": 8.6, "RPBE": 6.23}], "agreement": {"margin": 0.1, "all methods": {"on_each_member's_sign": {"agree": 4, "disagree": 0}, "on_each_pair's_order": {"agree": 5, "disagree": 0, "too_close_to_tell": 1}}, "r²SCAN+rVV10 against r²SCAN": {"on_each_member's_sign": {"agree": 4, "disagree": 0}, "on_each_pair's_order": {"agree": 6, "disagree": 0}, "mean_difference": 0.257, "mean_absolute_difference_as_percent_of_the_mean_size": 3.6, "mean_absolute_difference_in_changes_between_members_as_percent_of_their_mean_size": 18.0}, "PBEsol against r²SCAN": {"on_each_member's_sign": {"agree": 4, "disagree": 0}, "on_each_pair's_order": {"agree": 6, "disagree": 0}, "mean_difference": 0.927, "mean_absolute_difference_as_percent_of_the_mean_size": 12.8, "mean_absolute_difference_in_changes_between_members_as_percent_of_their_mean_size": 67.8}, "RPBE against r²SCAN": {"on_each_member's_sign": {"agree": 4, "disagree": 0}, "on_each_pair's_order": {"agree": 5, "disagree": 0, "too_close_to_tell": 1}, "mean_difference": -0.725, "mean_absolute_difference_as_percent_of_the_mean_size": 10.0, "mean_absolute_difference_in_changes_between_members_as_percent_of_their_mean_size": 31.1}}}]}